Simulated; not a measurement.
{"formula": "Rh5PdAl6", "space_group": "Immm", "property": "plasma frequency and Fermi velocity", "method": {"name": "r²SCAN", "program": "The DFT code and BoltzTraP2 26.3.1", "known_error": "In our tests on 28 metals, its plasma frequencies missed the measured ones by 13% in the median and were mostly too high, most of all in the magnets Fe and FeSn, at 1.7 and 2.6 times the measured."}, "notes": ["BoltzTraP2 interpolated the bands from 4232 irreducible k-points. The sums over the Fermi surface are at 300 K, without spin–orbit coupling. The plasma frequency is Drude's, unscreened. All electrons are taken to have one mean free path λ, which isn't calculated. Correlations that make electrons heavier are left out."], "values": {"plasma_frequency_eV": 4.45, "rms_fermi_velocity_1e5_m_per_s": 4.62, "resistivity_times_mean_free_path_1e-16_ohm_m2": 15.1, "lowest_plasma_frequency_eV": 4.14, "highest_plasma_frequency_eV": 4.69, "resistivity_times_mean_free_path_along_best_axis_1e-16_ohm_m2": 12.5, "resistivity_times_mean_free_path_along_worst_axis_1e-16_ohm_m2": 17.6}, "structure": {"cell": {"a": 4.245, "b": 5.935, "c": 12.747}, "sites": [["Rh", "2a", 0, 0, 0], ["Rh", "4i", 0, 0, 0.3332], ["Rh", "4j", 0.5, 0, 0.1649], ["Pd", "2d", 0.5, 0, 0.5], ["Al", "4h", 0, 0.2532, 0.5], ["Al", "8l", 0, 0.2482, 0.1685]], "relaxed_in": "r²SCAN", "starting_structure": "a calculated one from the Alexandria database"}, "ground_state": {"method": "r²SCAN", "program": "dft", "energy_above_hull_meV_per_atom": 32, "magnetic_order": "none"}, "notes_on_the_results": {"notes": ["The plasma frequency is 4.69 eV along a, 4.51 along c and 4.14 along b, with a root mean square of 4.45. On their own k-mesh, these sums have 0.48 states per eV and atom at the Fermi level.", "The resistivity times λ is 12.5 × 10⁻¹⁶ Ω m² along a, 16.0 along c and 17.6 along b, with a harmonic mean of 15.1."]}, "run_times": {"this_property": ["r²SCAN single point with band energies, 13 runs (12 atoms, 320 k-points): from 8 s (bands at 93 k-points) to 24 s (bands at 1,058 k-points) on 16 vCPUs (AMD EPYC), summing to 3.7 min.", "BoltzTraP2, band interpolation and Boltzmann transport, 4 runs (12 atoms, 7 bands): from 13 s (221 irreducible k-points) to 30 s (1,513 irreducible k-points) on 4 vCPUs (Intel Xeon), summing to 84 s.", "BoltzTraP2, band interpolation and Boltzmann transport (12 atoms, 7 bands, 4,232 irreducible k-points): 51 s on 32 vCPUs (AMD EPYC).", "Together these used 92 vCPU-minutes."]}}